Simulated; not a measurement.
{"title": "The residual resistivity of NiSi (MnP type) with Nb on sites of Ni, 3.1 for each 100 of all its sites, which is 6% of its Ni sites", "composition, at.%": {"Ni": 46.9, "Si": 50.0, "Nb": 3.1}, "the perfect crystal": "NiSi (MnP type), Pnma (62)", "series": ["The residual resistivity of NiSi (MnP type) with Nb on sites of Ni", "The residual resistivity of NiSi (MnP type) with defects, about 3 for each 100 of all the crystal's sites", "The residual resistivity of silicides with Nb on sites of the other element, about 3 for each 100 of all the crystal's sites"], "method": "The Kubo–Greenwood formula, summed by our own script on the levels and velocities of plane-wave PAW DFT in VASP 6.6.1, in r²SCAN, PBEsol and LDA, all on structures that PBEsol relaxed at 400 eV on 2×2×2 k-points. Each method has one self-consistent run on each cell, on 8 other inequivalent k-points, at 400 eV, with a Gaussian smearing of 0.1 eV and the PBE PAW datasets Si, Ni and Nb_pv. These cells have no spin, since PBEsol, begun with parallel moments, had kept none over 0.15 μB by the end of its relaxation, though its iterations can lose weak ones. A periodic cell conducts perfectly by itself, so each one's conductivity, as a mean over directions, was summed with an added scattering rate η of 0.1 to 0.5 eV (a Lorentzian's half width), and fitted to 1/(ρ + aη) + cη. The result is the cells' mean ρ, and the extrapolation is our own. The atoms are at rest, so it leaves out phonons, as well as grain boundaries, surfaces, spin–orbit coupling and localisation beyond the cell.", "structures found by": "Three supercells of different shapes each had 96 Ni and 96 Si sites. In each, 6 random Ni atoms were replaced by Nb. Each cell was shaken and relaxed on the learned potential PET-MAD, and PBEsol then relaxed its atoms and its cell. The disorder is frozen in, and wasn't annealed. We didn't calculate whether the crystal would hold so much, or would hold it in this form, so a real film may instead have other defects, clusters or a second phase.", "our tests": "We compared about 680 of our results with about 3 defects for each 100 sites, in PBEsol, with the dilute limit by another method and program, which they needn't match exactly. In hosts with ample carriers, about 530 defects with no spin gave a median of 0.99 times that limit, with four fifths between 0.78 and 1.22 times, and all between 0.3 and 2.5. Another 70 weak scatterers, whose limit is under 5 µΩ·cm, gave 0.8 to 2.3 times, and 34 that were run with spin 0.2 to 1.9. In semimetals and other hosts with few carriers, 46 gave 0.1 to 3.3 times. That leaves out the cases that we call unresolved and ten whose guests lay in another place, and no larger amount was compared. The functionals share these errors, so their spread is no bound on them.", "lab check": "This method narrowly passed its lab check on crystals. r²SCAN (or PBEsol, for three with moments) was off by a factor of 1.32 on average, where our limit for passing is 1.35, against the measured residual resistivities of 21 crystals with 2 to 26% of vacancies or solutes. It gave 0.6 to 1.3 times the measured value, but 3.5 times for one nitride whose perfect crystal is unstable. It put in the right order all ten pairs that differ only in amount, and whose measured values differ by over 20%. None had interstitials or exchanged atoms, and none was of NiAl, TiN, Ru, Mo, Rh or Ir.", "results": {"r²SCAN": {"the residual resistivity, in µΩ·cm": 95.9, "the same from each cell alone, µΩ·cm": [96.9, 79.7, 111], "the same from η of 0.2 to 0.6 eV, µΩ·cm": 100, "the same for the perfect crystal, which should give zero, µΩ·cm": 0.9, "states at the Fermi level, per eV and atom": 0.31, "the perfect crystal's states there": 0.26}, "PBEsol": {"the residual resistivity, in µΩ·cm": 94.9, "the same from each cell alone, µΩ·cm": [92.2, 81.5, 111], "the same from η of 0.2 to 0.6 eV, µΩ·cm": 99.4, "the same for the perfect crystal, which should give zero, µΩ·cm": 1.0, "states at the Fermi level, per eV and atom": 0.33, "the perfect crystal's states there": 0.27}, "LDA": {"the residual resistivity, in µΩ·cm": 94.4, "the same from each cell alone, µΩ·cm": [91.3, 81.7, 110], "the same from η of 0.2 to 0.6 eV, µΩ·cm": 98.9, "the same for the perfect crystal, which should give zero, µΩ·cm": 0.9, "states at the Fermi level, per eV and atom": 0.33, "the perfect crystal's states there": 0.27}}, "the methods' range, as % of their mean": 2, "the resistivity over the number of defects for each 100 of all the sites, µΩ·cm": {"r²SCAN": 31, "PBEsol": 30, "LDA": 30}, "each element's rough share of the states at the Fermi level within the atoms' spheres, in r²SCAN, %": {"Ni": 72, "Si": 17, "Nb": 12}, "the relaxed cells, in PBEsol": {"density, g/cm³": 6.07, "the perfect crystal's density, g/cm³": 6.09, "swelling over the perfect crystal with as many sites, % by volume (unsure by 0.5 points or more)": 2.9, "the largest principal strain of any cell against the perfect crystal, at equal volumes, % (unsure by up to 2 points)": 2.0, "rms move of the atoms from their sites, Å": 0.14, "shortest and typical distance from an atom of the first element to the nearest of the second, Å": {"Nb–Nb": [2.66, 4.21], "Nb–Ni": [2.61, 2.68], "Nb–Si": [2.43, 2.45], "Ni–Ni": [2.49, 2.63], "Ni–Si": [2.17, 2.27], "Si–Si": [2.38, 2.63]}}, "the first cell": {"vectors, Å": [[-0.003, 6.559, -11.387], [-10.476, -6.535, -5.682], [-10.467, 6.529, 5.673]], "atoms, Å": [["Si", -14.74, 0.81, -5.24], ["Si", -14.05, 2.46, -2.39], ["Si", -11.39, 2.43, -0.49], ["Si", -12.14, 0.81, -3.32], ["Si", -14.75, 0.8, 0.36], ["Si", -13.88, 8.87, -8.19], ["Si", -11.45, 9.02, -6.14], ["Si", -12.11, 7.35, -9.01], ["Si", -14.76, 4.13, -10.94], ["Si", -14.1, 5.75, -8.11], ["Si", -11.45, 5.73, -6.11], ["Si", -12.2, 4.14, -8.97], ["Si", -14.75, 4.07, -5.21], ["Si", -13.98, 5.66, -2.38], ["Si", -11.38, 5.72, -0.48], ["Si", -12.13, 4.06, -3.25], ["Si", -14.77, 4.09, 0.49], ["Si", -3.42, -0.66, -2.46], ["Si", -11.42, 12.28, -6.2], ["Si", -12.11, 4.07, 2.31], ["Si", -14.65, 7.38, -5.15], ["Si", -3.48, 2.45, -8.04], ["Si", -11.42, 8.98, -0.43], ["Si", -12.14, 7.38, -3.3], ["Si", -9.52, -2.4, -5.3], ["Si", -8.82, -0.85, -2.42], ["Si", -6.22, 5.66, -11.77], ["Si", -7.04, -2.42, -3.5], ["Si", -9.78, 0.73, -10.85], ["Si", -8.82, 2.49, -7.8], ["Si", -6.08, 2.45, -6.3], ["Si", -6.83, 0.82, -8.81], ["Si", -9.71, 0.7, -5.28], ["Si", -8.81, 2.43, -2.35], ["Si", -6.18, 2.4, -0.49], ["Si", -6.92, 0.82, -3.2], ["Si", -9.51, 0.77, 0.45], ["Si", -8.83, 8.95, -8.21], ["Si", -6.05, 9.13, -6.13], ["Si", -6.91, 7.34, -9.06], ["Si", -9.65, 4.17, -11.09], ["Si", -8.89, 5.76, -8.2], ["Si", -6.03, 5.57, -6.03], ["Si", -6.8, 4.21, -8.84], ["Si", -9.66, 4.26, -5.29], ["Si", -8.78, 5.73, -2.35], ["Si", -6.23, 5.76, -0.46], ["Si", -6.86, 4.04, -3.18], ["Si", -9.51, 4.09, 0.45], ["Si", -8.79, 5.66, 3.3], ["Si", -16.7, 5.72, -11.9], ["Si", -6.9, 4.07, 2.35], ["Si", -9.61, 7.38, -5.1], ["Si", -8.81, 9.08, -2.49], ["Si", -16.55, 2.31, -6.09], ["Si", -6.93, 7.35, -3.4], ["Si", -9.52, 7.39, 0.41], ["Si", -19.25, 2.45, -2.39], ["Si", -16.66, 2.44, -0.52], ["Si", -17.39, 0.77, -3.26], ["Si", -9.53, 10.59, -5.31], ["Si", -19.32, 5.69, -8.22], ["Si", -16.39, 5.87, -6.09], ["Si", -17.34, 4.14, -8.99], ["Si", -4.24, 0.82, -5.31], ["Si", -3.64, 2.42, -2.39], ["Si", -11.42, -4.08, -6.16], ["Si", -1.64, 0.82, -3.29], ["Si", -4.27, 0.81, 0.44], ["Si", -14.07, 2.46, -13.8], ["Si", -11.46, 2.49, -11.84], ["Si", -12.13, 0.85, -14.69], ["Si", -4.21, 4.17, -10.93], ["Si", -3.51, 5.77, -8.08], ["Si", -11.48, -0.8, -11.78], ["Si", -1.67, 4.16, -8.95], ["Si", -4.24, 4.06, -5.21], ["Si", -14.02, -0.83, -8.05], ["Si", -11.49, -0.86, -6.18], ["Si", -12.21, -2.5, -8.95], ["Si", -14.79, -2.48, -5.22], ["Si", -14.03, -0.8, -2.43], ["Si", -11.47, 5.74, -11.88], ["Si", -12.22, -2.48, -3.31], ["Si", -14.74, 0.84, -10.9], ["Si", -14.06, 2.46, -8.07], ["Si", -11.46, 2.48, -6.18], ["Si", -12.2, 0.87, -8.98], ["Si", -9.55, -5.75, -5.26], ["Si", -8.88, 2.49, -13.97], ["Si", -5.95, 2.59, -11.67], ["Si", -17.4, 7.38, -9.15], ["Si", -9.62, -2.42, -10.75], ["Si", -8.87, -0.82, -8.12], ["Si", -6.17, -0.78, -6.13], ["Si", -17.4, 4.14, -3.4], ["Ni", -15.67, 0.78, -1.81], ["Ni", -13.11, 2.46, -4.61], ["Ni", -10.57, 2.46, -3.96], ["Ni", -13.04, 0.82, -1.11], ["Ni", -15.59, 7.54, -7.49], ["Ni", -13.09, 2.42, 1.02], ["Ni", -10.5, 2.43, 1.7], ["Ni", -13.01, 7.31, -6.75], ["Ni", -15.6, 4.07, -7.41], ["Ni", -13.16, 5.75, -10.34], ["Ni", -10.57, 5.72, -9.67], ["Ni", -13.09, 4.14, -6.77], ["Ni", -15.7, 4.1, -1.79], ["Ni", -13.11, 5.68, -4.57], ["Ni", -10.57, 5.76, -3.83], ["Ni", -13.05, 4.06, -1.04], ["Ni", -13.07, 5.73, 1.03], ["Ni", -10.48, 5.74, 1.74], ["Ni", -12.97, 10.66, -6.86], ["Ni", -5.07, 0.77, -7.49], ["Ni", -13.12, 9.06, -4.59], ["Ni", -10.56, 9.05, -3.91], ["Ni", -12.98, 7.33, -1.09], ["Ni", -10.5, 4.1, -13.23], ["Ni", -7.95, -0.67, -4.63], ["Ni", -5.27, -0.68, -4.0], ["Ni", -7.83, 4.0, -12.59], ["Ni", -10.51, 0.81, -7.46], ["Ni", -5.19, 2.51, -9.51], ["Ni", -7.87, 0.66, -6.74], ["Ni", -10.44, 0.79, -1.79], ["Ni", -5.24, 2.39, -3.97], ["Ni", -7.83, 0.76, -1.03], ["Ni", -10.48, 7.37, -7.43], ["Ni", -7.89, 2.44, 1.01], ["Ni", -5.29, 2.42, 1.74], ["Ni", -10.5, 4.14, -7.48], ["Ni", -7.93, 5.58, -10.36], ["Ni", -5.23, 5.78, -9.57], ["Ni", -7.83, 4.35, -6.76], ["Ni", -10.41, 4.08, -1.76], ["Ni", -7.88, 5.55, -4.51], ["Ni", -5.23, 5.71, -3.88], ["Ni", -7.8, 4.08, -1.02], ["Ni", -10.45, 10.61, -7.52], ["Ni", -7.89, 5.75, 1.06], ["Ni", -15.75, -0.81, -3.94], ["Ni", -7.82, 10.5, -6.84], ["Ni", -10.42, 7.4, -1.79], ["Ni", -7.87, 9.1, -4.62], ["Ni", -15.73, 2.46, -9.62], ["Ni", -7.83, 7.49, -1.13], ["Ni", -10.4, 7.35, 3.9], ["Ni", -18.35, 2.35, -4.54], ["Ni", -15.74, 2.43, -3.9], ["Ni", -18.3, 0.8, -1.09], ["Ni", -10.47, 10.63, -1.72], ["Ni", -18.38, 5.67, -10.42], ["Ni", -15.76, 5.78, -9.68], ["Ni", -5.21, 0.67, -1.73], ["Ni", -2.67, 2.42, -4.61], ["Ni", -10.54, -4.11, -9.55], ["Ni", -2.55, 0.89, -1.06], ["Ni", -5.14, 7.35, -7.42], ["Ni", -13.14, -4.11, -4.62], ["Ni", -10.57, -4.04, -4.0], ["Ni", -13.06, 0.87, -12.45], ["Ni", -5.03, 4.11, -7.47], ["Ni", -2.62, 5.77, -10.31], ["Ni", -10.53, -0.82, -15.36], ["Ni", -2.53, 4.1, -6.74], ["Ni", -5.18, 4.12, -1.72], ["Ni", -13.17, -0.82, -10.26], ["Ni", -10.68, -0.84, -9.5], ["Ni", -13.1, -2.52, -6.75], ["Ni", -15.65, 4.16, -13.21], ["Ni", -13.17, -0.85, -4.63], ["Ni", -10.59, -0.89, -3.92], ["Ni", -13.09, 4.11, -12.49], ["Ni", -15.68, 0.76, -7.5], ["Ni", -13.14, 2.51, -10.3], ["Ni", -10.58, 2.53, -9.59], ["Ni", -13.07, 0.82, -6.76], ["Ni", -10.5, 0.82, -13.14], ["Ni", -7.96, -4.08, -4.78], ["Ni", -15.75, 2.35, 1.63], ["Ni", -10.46, -2.47, -7.48], ["Ni", -7.91, -0.6, -10.19], ["Ni", -15.67, 5.72, -3.89], ["Ni", -7.82, -2.39, -6.8], ["Nb", -5.08, 4.11, -13.4], ["Nb", -7.98, 2.48, -10.25], ["Nb", -7.99, 2.48, -4.79], ["Nb", -7.72, 7.32, -6.63], ["Nb", -18.18, 4.17, -6.56], ["Nb", -7.78, 0.93, -12.41]]}, "run_times": ["relaxations with the learned potential PET-MAD, and not DFT, 4 runs (192 atoms): 35 to 1,320 s each on 4 vCPUs (AMD EPYC).", "PBEsol test for moments, in VASP, 4 runs (192 atoms): 892 to 2,098 s each on 32 vCPUs (AMD EPYC).", "PBEsol relaxation, in VASP, 8 runs (192 atoms): 399 to 6,568 s each on 32 vCPUs (AMD EPYC).", "r²SCAN single point with optical matrix elements, in VASP, 6 runs (192 atoms): 1,381 to 3,813 s each on 32 vCPUs (AMD EPYC, Intel Xeon).", "PBEsol single point with optical matrix elements, in VASP, 6 runs (192 atoms): 1,241 to 2,081 s each on 32 vCPUs (AMD EPYC, Intel Xeon).", "LDA single point with optical matrix elements, in VASP, 6 runs (192 atoms): 884 to 2,245 s each on 32 vCPUs (AMD EPYC, Intel Xeon)."]}